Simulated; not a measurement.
{"formula": "Tl2Se5", "space_group": "C2/m", "property": "effective masses", "method": {"name": "r²SCAN+rVV10 without spin–orbit coupling or phonons, as the bare bands' conductivity masses, averaged over each edge's carriers at 300 K", "program": "The DFT code and BoltzTraP2 26.3.1", "known_error": "In our tests against HSE06 with spin–orbit coupling, r²SCAN's mean masses were 8% off for the electrons of 12 semiconductors and 13% off for the holes of nine, which were mostly too light."}, "notes": ["A carrier's mass is the harmonic mean over directions.", "The distance to the next band is the least at one k-point, among the states within 0.1 eV of the edge.", "Spin–orbit coupling on its heavy atoms can change the masses markedly.", "Coordinates of k are in the reciprocal axes of the conventional cell."], "caution": "The crystal's structure or ground state is in some doubt; see the notes after the results.", "values": {"electron_mass_mₑ": 0.19, "electron_masses_by_direction_mₑ": {"at 10° from a": 0.13, "at 10° from the normal to the ab plane": 0.23, "along b": 0.27}, "electron_density_of_states_mass_mₑ": 0.34, "effective_density_of_conduction_states_at_300_K_per_cm3": 5.1e+18, "conduction_bottom_at": "near k = (0, 0.43, 0.5)", "distance_to_the_next_conduction_band_eV": 1.14, "hole_mass_mₑ": 0.41, "hole_masses_by_direction_mₑ": {"at 8° from c": 0.18, "at 8° from the normal to the bc plane": 1.1, "along b": 1.1}, "hole_density_of_states_mass_mₑ": 1.8, "effective_density_of_valence_states_at_300_K_per_cm3": 6.3e+19, "valence_top_at": "near k = (0.04, 0.05, −0.25)", "distance_to_the_next_valence_band_eV": 0.44}, "structure": {"cell": {"a": 10.626, "b": 8.228, "c": 4.93, "beta": 116.32}, "sites": [["Tl", "4i", 0.314, 0, 0.6424], ["Se", "2a", 0, 0, 0], ["Se", "8j", 0.0902, 0.2329, 0.751]], "relaxed_in": "r²SCAN+rVV10", "starting_structure": "a calculated one, made by putting other elements into a structure from the Materials Project or the Crystallography Open Database and relaxing it with the learned potential PET-OMat"}, "ground_state": {"method": "r²SCAN+rVV10", "program": "dft", "energy_above_hull_meV_per_atom": 19, "magnetic_order": "none"}, "notes_on_the_results": {"notes": ["The remaining notes are on the crystal's structure and ground state.", "In r²SCAN+rVV10, a gap as narrow as this crystal's is often half the real one, or less."]}, "run_times": {"this_property": ["r²SCAN+rVV10 single point with band energies, 5 runs (7 atoms, 120 k-points): from 8 s (bands at 84 k-points) to 25 s (bands at 287 k-points) on 16 vCPUs (Intel Xeon), summing to 82 s.", "r²SCAN+rVV10 single point with band energies (7 atoms, 120 k-points, bands at 1 k-point): 10 s on 4 vCPUs (Intel Xeon).", "BoltzTraP2, band interpolation and Boltzmann transport (7 atoms, 3 bands, 582 irreducible k-points): 6 s on 4 vCPUs (AMD EPYC).", "Together these used 23 vCPU-minutes."]}}